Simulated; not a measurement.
{"formula": "Mg3HgO4", "space_group": "Cmmm", "property": "point defect", "of": {"defect": "interstitial H"}, "method": {"name": "DD-RSH-CAM supercell at one k-point, with the atoms held where r²SCAN left them after a search in PBEsol, and corrected for its size", "program": "VASP 6.6.1, with our DFT code for the band gap and the permittivities, and pydefect 0.10.1 for the correction", "known_error": "This sort of defect wasn't checked systematically, but donors' levels deeper than 0.1 eV were 0.4 eV from measured ones on average, and anion vacancies' 0.2 eV."}, "notes": ["Charges from +1 to −1 were calculated, in a supercell of 96 atoms whose images lie 10.8 Å apart. There, at one mean-value k-point, away from Γ, VASP relaxed 13 defect structures with PBEsol, and then, with r²SCAN, the best at each charge that the defect held. A relaxation stops, often at its first step in the second functional, once it is predicted to gain under 4 meV more in the first or 8 meV in the second, and that gain is counted. One that runs out of steps may have up to 50 meV left. The size correction (after Kumagai and Oba) uses a static permittivity of 18 to 22 by axis.", "VASP then ran DD-RSH-CAM on four of the defect's structures and on the perfect cell, with the atoms held. Those are the states that were stable in r²SCAN or might become so, and the hybrid hasn't tested any other charge. The valence-band top is the perfect cell's highest level, moved by r²SCAN's step from its k-point to the true top, and the gap of 3.3 eV is DD-RSH-CAM's by our DFT code. These values leave out spin–orbit coupling, which narrows the ground state's gap by 0.05 eV. DD-RSH-CAM's share of exact exchange falls from 100% at short range to 24% at long range, which is the inverse of the crystal's electronic permittivity, and is half way between at 0.3 Å.", "Only its likeliest places were calculated, so a lower one may have been missed. Only the nearest neighbours are listed, so longer bonds may be left out.", "The remaining notes are on the crystal's structure and ground state.", "The gap in r²SCAN is typically 20 to 30% too narrow, by our tests."], "caution": "Some of these results are doubtful; see the notes after them.", "values": {"host_band_gap_eV": 3.3, "stable_charges": [1, 0], "further_charges_may_be_stable": true, "transition_levels": [{"charges": "+1/0", "above_valence_band_eV": 3.3, "below_conduction_band_eV": 0.0, "kind": "shallow donor"}]}, "structure": {"cell": {"a": 6.297, "b": 8.805, "c": 3.1}, "sites": [["Mg", "2a", 0, 0, 0], ["Mg", "4f", 0.25, 0.25, 0.5], ["Hg", "2b", 0.5, 0, 0], ["O", "4h", 0.2184, 0, 0.5], ["O", "4i", 0, 0.2371, 0]], "relaxed_in": "r²SCAN", "starting_structure": "a guess, made by putting other elements into a known structure and scaling its cell"}, "ground_state": {"method": "r²SCAN", "program": "our DFT code", "energy_above_hull_meV_per_atom": 171, "magnetic_order": "none"}, "notes_on_the_results": {"notes": ["As the Fermi level rises through the gap, the defect's charge goes from +1 to 0. (+1/0) is shallow: no deeper state of its electron was found, and a hydrogen-like model with a calculated band mass of 0.27 free-electron masses binds it by under 0.01 eV. No negative state was found to be stable in the gap (but no starting structure put a second electron into the first one's distortion).", "Counting from the valence-band top, the study from r²SCAN's energies, in HSE06's gap of 2.1 eV, has (+1/0) at 2.10 eV. That puts (+1/0) 0.05 eV below HSE06's conduction-band bottom. That study's energy at a charge of 0 isn't plain r²SCAN's, whose self-interaction tends to spread a carrier. The trapped electron's energy is taken from its orbital, as calculated in the same structure without that carrier. Not all of that study's levels are settled.", "At a charge of +1, it has 1 O at 0.94 Å.", "A shallow level's depth isn't the hybrid's own, since the model takes its mass and permittivity from the study in r²SCAN. In our tests on nine oxides of Zn, Cd or main-group metals, DD-RSH-CAM's gap was always wider than the measured one, by 0.7 eV on average. So this gap may be too wide, and levels may lie nearer one edge or both than is given."]}, "run_times": {"this_property": ["Our DFT code, r²SCAN DFPT permittivity and Born charges with their ground state (8 atoms, 180 k-points, further k-points of its own for the field's response): 16 s on 16 vCPUs (AMD EPYC).", "Our DFT code, RPA@r²SCAN dielectric matrix at one q-point with its ground state (8 atoms, 9 k-points, 771 empty bands, 150 eV screening cutoff): 11 s on 4 vCPUs (AMD EPYC).", "Our DFT code, DD-RSH-CAM single point (8 atoms, 225 k-points): 27 s on 16 vCPUs (AMD EPYC).", "Our DFT code, DD-RSH-CAM's screened stand-in single point with band energies (8 atoms, 225 k-points, bands at 4 k-points): 66 s on 16 vCPUs (AMD EPYC).", "Our DFT code, r²SCAN single point (8 atoms, 120 k-points): 4 s on 4 vCPUs (AMD EPYC).", "Our DFT code, HSE06 single point with band energies (8 atoms, 225 k-points, bands at 4 k-points): 50 s on 16 vCPUs (AMD EPYC).", "Our DFT code, r²SCAN single point with band energies (8 atoms, 250 k-points, bands at 4 k-points): 4 s on 4 vCPUs (AMD EPYC).", "Our DFT code, r²SCAN DFPT Γ-point phonons, permittivity and Born charges with their ground state (8 atoms, 180 k-points, further k-points of its own for the field's response): 21 s on 16 vCPUs (AMD EPYC).", "pydefect, finite-size charge corrections, 22 runs: 1 to 3 s each on 4 vCPUs, summing to 54 s.", "Its runs, timed or not, include those on the perfect crystal, and the semilocal search for the defect's structures."]}}